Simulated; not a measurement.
{"formula": "Sr2BrClF2", "space_group": "P4mm", "property": "spin–orbit splittings at the band edges", "method": {"name": "r²SCAN with spin–orbit coupling", "program": "dft", "known_error": "In our tests on 11 semiconductors with no atom heavier than tellurium, r²SCAN's split-off energies were typically 5% under the measured ones (in Carrier and Wei, arXiv:cond-mat/0403409), while its gaps are usually too narrow, and its spin splittings have had only one test against measurement (Sakano et al., arXiv:1205.3005)."}, "notes": ["The bands, and so the gap, were made self-consistent with spin–orbit coupling, with no atom moved.", "The remaining notes are on the crystal's structure and ground state.", "The gap of a halide in r²SCAN is typically 25 to 35% too narrow, by our tests."], "values": {"r²SCAN_gap_without_the_coupling_eV": 6.16, "r²SCAN_gap_with_the_coupling_eV": 6.03, "valence_top_at": "Γ", "conduction_bottom_at": "Γ", "valence_split_off_energy_eV": 0.36, "valence_spin_splitting_meV": 0, "valence_spin_splitting_coefficient_α_eV_Å": "under 0.05", "conduction_spin_splitting_meV": 0, "conduction_spin_splitting_coefficient_α_eV_Å": "under 0.05"}, "structure": {"cell": {"a": 4.161, "c": 7.26}, "sites": [["Sr", "1a", 0, 0, 0], ["Sr", "1b", 0.5, 0.5, 0.3807], ["Br", "1a", 0, 0, 0.5545], ["Cl", "1b", 0.5, 0.5, 0.8535], ["F", "2c", 0.5, 0, 0.1936]], "relaxed_in": "r²SCAN", "starting_structure": "a calculated one, made by putting other elements into a structure from the Materials Project or the Crystallography Open Database and relaxing it with the learned potential PET-OMat"}, "ground_state": {"method": "r²SCAN", "program": "dft", "energy_above_hull_meV_per_atom": 6, "magnetic_order": "none"}, "notes_on_the_results": {"notes": ["Without the coupling, the valence edge at Γ has three levels within 50 meV. With it, the second pair of levels there lies 58 meV lower than the first, and the third 388 meV lower. That fits one threefold level which the crystal field has split, with a split-off energy of 356 meV, though the levels' orbitals weren't examined.", "Without the coupling, the conduction edge isn't a threefold level that lies clear of the other bands, so it gets no split-off energy.", "Spins at the valence edge: the band's two branches lie within 1 meV of each other. Near Γ they have no splitting that is linear in k, or one with a coefficient under 0.05 eV Å.", "Spins at the conduction edge: the band's two branches lie within 1 meV of each other. Near Γ they have no splitting that is linear in k, or one with a coefficient under 0.05 eV Å."]}, "run_times": {"this_property": ["r²SCAN+SOC single point with band energies (6 atoms, 64 k-points, with a search for the band edges over many further k-points): 16 s on 16 vCPUs (Intel Xeon)."]}}